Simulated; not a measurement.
{"fragment": "N(CH3)3", "formula": "C3H9N", "face": "RuAl(110)", "about": "Part of a network of reactions for the thermal atomic layer deposition of RuAl on itself. The slab was cut from the crystal at rev-vdW-DF2's lattice (a = 2.993 Å), and is 6.3 Å thick, with its lowest 50% of atoms held and Al and Ru outermost. In rev-vdW-DF2 its surface energy is 42% above that of the lowest face that was tried, (100), at chemical potentials midway between those of the film's equilibria with its two neighbouring solids. In rev-vdW-DF2's tests of this slab with Cl, CO and an adatom, a finer k-mesh than the energies' moved an energy of adsorption by up to 0.007 eV (0.4%), a wider cell (where the site was the same) by 0.01 eV (0.6%), and more held layers by 0.05 eV (2.7%), where the percentages are of those energies' mean size. The clean slab has no moment in rev-vdW-DF2, but r²SCAN+rVV10 has a magnetic state that is 1 meV an atom lower, which isn't used.", "method": "Plane-wave PAW DFT. rev-vdW-DF2 made the structures and vibrations, from starts that learned potentials proposed, and r²SCAN+rVV10, optB88-vdW and RPBE are single points on those structures. optB88-vdW is close kin to rev-vdW-DF2, so their agreement shows little, and RPBE has no dispersion, so it binds large fragments too weakly. A star marks what is adsorbed. Each fragment is alone in its cell on a clean face, where a film that grows is crowded and rough. Energies are electronic, with no zero-point energy unless they say so. The slab is Al32Ru32, with its lowest 32 atoms held, in a cell of 1.01 nm² by 22.5 Å, with a dipole correction. Its k-mesh is 2×2 shifted for structures and 3×3 for energies, which are extrapolated from a Gaussian smearing of 0.2 eV. Each energy had a search for lower electronic states. rev-vdW-DF2's also tested for a magnet, and the other methods have spin only where it found one. Free molecules and solids were relaxed in rev-vdW-DF2 too, in cells and meshes of their own, and each method has one cutoff for them and the slab. Atoms count as bonded within 1.22 times the sum of their covalent radii plus 0.1 Å, and hollows of different stacking aren't told apart. Wavenumbers are with the slab held still, so by the reduced mass the stretch of a bond to one of its atoms is too low, by up to about half where that atom is much the lighter.", "search": "The learned potential PET-MAD relaxed 112 starts, which were made by docking it at random sites. It then tried 64 changes to the lowest. Another learned potential relaxed 144 more starts. DFT relaxed 4 of the proposed structures.", "known_errors": ["Against 9 binding energies of H, O and small molecules on Ru, Rh and Ir, derived from measurements, the mean absolute error was 0.33 eV (29% of the mean size) in rev-vdW-DF2, 0.49 (43%) in r²SCAN+rVV10, 0.33 (29%) in optB88-vdW and 0.29 (25%) in RPBE. In rev-vdW-DF2, all of them were too strong. RPBE's error is mostly that of NH₃ and two alkanes, which it binds too weakly or not at all. In rev-vdW-DF2, 7 differences between them of over 0.2 eV (0.61 on average) were 25% off, and 100% had the right sign. So rev-vdW-DF2 missed our pass mark (0.2 eV and 25%, with differences under 50% off and 85% right in sign). Trends between faces are barely tested. No measured case had a halogen, a precursor or a large ligand, or was on Mo or a compound.", "A random 75 early fragments were searched again, about three times as hard and from another seed. In rev-vdW-DF2 that found a state over 0.1 eV lower (3% of a mean formation energy) in 6 of them, by at most 0.8 eV. The larger ones among them had had about 50 to 65 starts on PET-MAD, where later ones have 112."], "adsorption_energy_eV": {"reaction": "N(CH3)3(g) → N(CH3)3*", "rev-vdW-DF2": -1.11, "r²SCAN+rVV10": -1.25, "optB88-vdW": -1.16, "RPBE": -0.13, "range": "1.12 eV, 123% of their mean size (0.14 eV without RPBE)", "signs": "agree"}, "formation_energy_eV": {"reaction": "3 CH4(g) + NH3(g) → N(CH3)3* + 3 H2(g)", "rev-vdW-DF2": 1.51, "r²SCAN+rVV10": 1.71, "optB88-vdW": 1.45, "RPBE": 3.03, "range": "1.58 eV, 82% of their mean size (0.26 eV without RPBE)", "signs": "agree"}, "desorption": {"about": "Whole, by detailed balance with an ideal gas, assuming that every collision sticks with no barrier, on 15 sites a nm². It may react sooner. The adsorbate's atoms vibrate harmonically on a rigid slab, with imaginary modes and those under 50 cm⁻¹ raised to that, which understates the entropy of what is loosely bound.", "°C": [200, 300, 400], "rev-vdW-DF2_zero_point_change_on_adsorbing_eV": 0.07, "free_energy_of_adsorption_at_10_Pa_eV": {"rev-vdW-DF2": [0.19, 0.44, 0.69], "r²SCAN+rVV10": [0.05, 0.3, 0.55], "optB88-vdW": [0.14, 0.39, 0.64]}, "log10_rate_constant_per_s": {"rev-vdW-DF2": [6.0, 7.9, 9.1], "r²SCAN+rVV10": [4.5, 6.6, 8.1], "optB88-vdW": [5.5, 7.4, 8.7], "range": [1.5, 1.3, 1.0]}, "unbound_at_this_structure_or_too_weakly_bound_for_a_rate_in": ["RPBE"]}, "in_rev-vdW-DF2": {"bonded": "N to 1 Ru", "bonds_to_the_slab_Å": {"N5–Ru(s)": [2.36]}, "own_bonds_Å": {"C1–N5": 1.49, "N5–C6": 1.49, "N5–C10": 1.48}, "bader_charge_e": 0.04, "bader_charges_e": {"C1": 0.29, "N5": -0.92, "C6": 0.29, "C10": 0.29}, "work_function_eV": {"clean": 4.91, "with_it": 3.94}, "d_band_centre_of_the_bonded_atoms_when_clean_eV": -0.83, "largest_move_of_a_slab_atom_Å": 0.2, "wavenumbers_cm-1": "44 64 69 158 221 229 304 349 359 423 427 496 813 968 970 1022 1081 1082 1182 1211 1214 1378 1382 1411 1415 1419 1423 1438 1446 1451 2875 2879 2888 2962 2977 2988 3019 3021 3029", "poses_and_their_eV_above_it_on_the_structures_mesh": [["N to 1 Ru", 0.0], ["N to 1 Al", 0.24]], "structure_Å": "C1 0.00 0.00 3.05; H2 0.07 -0.03 4.16; H3 -0.81 0.69 2.76; H4 0.95 0.37 2.63; N5 -0.28 -1.36 2.52; C6 -1.58 -1.80 3.09; H7 -2.38 -1.11 2.77; H8 -1.82 -2.81 2.72; H9 -1.53 -1.81 4.20; C10 0.76 -2.26 3.08; H11 0.57 -3.30 2.75; H12 0.74 -2.22 4.18; H13 1.75 -1.96 2.72; Ru(s) -0.33 -1.37 0.17"}, "run_times": ["a search for a fragment's poses with the learned potential PET-MAD (77 atoms): 425 s on 16 vCPUs (Intel Xeon).", "relaxations with a learned potential, and not DFT (77 atoms): 11 s on one shared H100.", "rev-vdW-DF2 relaxation of a slab, 5 runs (64 to 77 atoms): 22 to 312 s each on 16 vCPUs (AMD EPYC, Intel Xeon).", "rev-vdW-DF2 single point on a slab, with a search for lower electronic states, 3 runs (64 to 77 atoms): 40 to 566 s each on 16 vCPUs (AMD EPYC, Intel Xeon).", "r²SCAN+rVV10 single point on a slab, with a search for lower electronic states, 2 runs (64 to 77 atoms): 60 to 242 s each on 16 vCPUs (AMD EPYC, Intel Xeon).", "optB88-vdW single point on a slab, with a search for lower electronic states, 2 runs (64 to 77 atoms): 43 to 61 s each on 16 vCPUs (Intel Xeon).", "RPBE single point on a slab, with a search for lower electronic states, 2 runs (64 to 77 atoms): 22 to 35 s each on 16 vCPUs (Intel Xeon).", "rev-vdW-DF2 force constants of an adsorbate by finite differences in the DFT code, 3 runs (77 atoms): 219 to 532 s each on 16 vCPUs (AMD EPYC, Intel Xeon)."]}